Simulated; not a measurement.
{"formula": "Ca3Zn9Al2", "space_group": "Immm", "property": "orbital make-up of the electronic states", "method": {"name": "r²SCAN, with Löwdin's projections of the states", "program": "our DFT code", "known_error": "In our tests on 61 crystals, our DFT code and VASP agreed within 0.05 eV on a centre and 1 point on a share nine times in ten, but another choice of orbitals often changes a share by 10 to 60% of itself, and typically moves a centre by 0.1 eV, or by 0.3 for an early metal's d and 0.7 for a metal's p."}, "notes": ["Our DFT code projects the states on free atoms' orbitals, made orthogonal by Löwdin's method, and our own script averages over energy, so counts and shares are approximate.", "A shell's centre is the mean energy of the middle 80% of its filled states, over all its element's atoms, and its marks are the means around their 10% and 90% points. Its count includes its share of the bonds, so a formally empty shell has one too.", "In our tests against measurement (in arXiv:1505.05245 and arXiv:2007.11150), r²SCAN put the d states of Zn and Cd 1.6 to 3.2 eV too high.", "Energies are from the Fermi level, and states are counted down to −17 eV. A shell may have gaps between its marks, so its centre is a mean and needn't be a level. Weight in a distant band can pull a mark far out, and the centre too.", "Densities of states are of both spins, and are converged to about 5%, except beside narrow peaks and in dips. Those at the Fermi level are averaged over about 0.1 eV, so beside a steep edge they take in its tail.", "The empty d shell of Ca is projected on for the shares, and not for the counts.", "The d shell of Ca is wide enough to take in part of the neighbours' states, so its weight at the Fermi level can be too high."], "caution": "Some of these results are doubtful; see the notes after them.", "values": {"filled_shells": {"Zn 3d": {"electrons_per_atom": 10.0, "centre_eV": -7.57, "lower_mark_eV": -8.0, "upper_mark_eV": -7.1}, "Al 3p": {"electrons_per_atom": 3.4, "centre_eV": -3.08, "lower_mark_eV": -7.2, "upper_mark_eV": -0.6}}, "states_at_the_fermi_level_per_eV_per_atom": 0.38, "mean_states_per_eV_per_atom_in_ranges_from_the_fermi_level": {"−1.5 to 0 eV": 0.37, "−0.3 to 0 eV": 0.35, "0 to 0.3 eV": 0.35, "0 to 1.5 eV": 0.35}, "shares_at_the_fermi_level_percent": {"Ca 3d": 32, "Al 3p": 14, "Zn 3d": 1, "the rest": 53}, "states_at_the_fermi_level_per_eV_per_atom_of_its_element": {"Ca 3d": 0.56, "Zn 3d": 0.008, "Al 3p": 0.36}}, "structure": {"cell": {"a": 4.305, "b": 9.193, "c": 12.926}, "sites": [["Ca", "2a", 0, 0, 0], ["Ca", "4i", 0, 0, 0.2954], ["Zn", "2d", 0.5, 0, 0.5], ["Zn", "8l", 0, 0.2821, 0.1324], ["Zn", "8l", 0, 0.3587, 0.3355], ["Al", "4h", 0, 0.1935, 0.5]], "relaxed_in": "r²SCAN", "starting_structure": "a calculated one from the Alexandria database"}, "ground_state": {"method": "r²SCAN", "program": "our DFT code", "energy_above_hull_meV_per_atom": 18, "magnetic_order": "none"}, "notes_on_the_results": {"notes": ["Within 1.5 eV of the Fermi level the density of states, per eV and atom and averaged over about 0.1 eV, is highest (0.42) at −0.70 eV. Within 1.5 eV of the Fermi level it is lowest (0.29) at +0.75 eV.", "The rest of the states lies in shells that aren't named, such as most elements' outer s, or in no orbital, as between the atoms. At the Fermi level it is so large that the named shells are a poor description. Most metals' empty p shells aren't projected on, so their neighbours' counts and shares take in part of that weight."]}, "run_times": {"this_property": ["Our DFT code, r²SCAN single point with density of states, 2 runs (14 atoms, 9×9×9 k-mesh, 17×17×17 k-mesh for the density of states): 1.7 min each on 16 vCPUs (AMD EPYC).", "Of these, the runs added for the analysis of the shells (methods run: r²SCAN) used 27 vCPU-minutes.", "Of these, the runs added for the analysis of the Fermi level (methods run: r²SCAN) used 27 vCPU-minutes.", "A calculation may also rest on runs that weren't added for it."]}}